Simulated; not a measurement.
{"material": "amorphous Ti₀.₆Hf₀.₄O₂ on Si", "family": "amorphous insulators on silicon, germanium and other cubic channels", "design": {"channel": "Si", "host": "Ti", "guest": "Hf", "share": 0.4, "nitrogen": 0}, "what": "one periodic stack of amorphous Ti₀.₆Hf₀.₄O₂ and Si(001), with two interfaces", "formula": "Hf15Ti23O92Si88", "method": "A stack is periodic, with two abrupt interfaces on Si(001), and has no native oxide, interlayer, hydrogen or fixed charge. The insulator has just enough extra anions to take the electrons of the faces' cut bonds. The insulator was melted and quenched between the faces by the learned potential PET-MAD, with every mass set to 25 u, under restraints that keep the channel whole, its back bonds free of anions, the anions apart and the film unpolarised. Then r²SCAN relaxed it for up to about eight steps at one k-point, with the channel's inner planes held, and lined up the two sides by the potentials at their atoms. The insulator's edges are medians over 6 cells of the glass alone, which PET-MAD quenched and r²SCAN relaxed. They are from PBE0 with 1/ε∞ of exact exchange, in one snapshot of PET-MAD's zero-point and 300 K vibrations. The channel's edges are HSE06's at r²SCAN's lattice, with the valence edge raised as spin–orbit coupling raises r²SCAN's. The code is our DFT code, but for the channel's lattice and spin–orbit shift and the glass's ε∞, which are VASP's.", "check_against_measurements": {"summary": "This method failed its check, against internal photoemission from one group on 12 channels and photoemission from seven groups on silicon. Between channels, a change in the insulator's conduction edge over the channel's valence edge was 0.68 eV off (root mean square), where 0.5 was allowed and predicting no change gives 0.70. A change of insulator was 0.69 eV off for electrons, against 0.64, and 0.87 for holes, against 0.92. Without silica, both were about twice as far off as predicting no change. Against internal photoemission, the conduction edges of insulators other than silica lay 0.5 eV too low on silicon, on average, and 0.5 eV too high on germanium. Barriers for holes were 0.7 eV too high on average, and Al₂O₃'s and HfO₂'s on silicon 0.9 to 2.3 eV too high. Nine of the alloy channels weren't compared, SiGe among them. The channel's gap, which the barrier for electrons subtracts, is unchecked, as are the density, the permittivity and the bonds.", "properties": {}}, "caveats": ["The potential feels no long-range field, and it sets where the ions near the interface end up, and so the interface's dipole. Melting eight pairs again in r²SCAN moved their mean barriers by up to 0.7 eV, and the standard errors leave that out.", "A stack has a gap if r²SCAN gives it over 0.3 eV at its one k-point. The others are averaged in, and the mean is unsound if they are the majority.", "By our own rule, a cell is partly crystallised if its cations' strongest Bragg peak is over half a perfect crystal's. Glassy ones have 0.15 to 0.4 of it, and some lie between.", "The hybrid's gaps of these glasses can miss those of real films by about 2 eV either way. Silica's is 9.9 eV against a measured 8.9 (Afanas'ev and Stesmans, 2000)."], "against_photoemission": "This very pair wasn't compared. In the check's TiO₂ on Si, the barrier for holes is 1.13 eV above one group's measured value. This design may miss by another amount.", "this_stack": {"electron_barrier_ev": 0.532, "hole_barrier_ev": 3.265, "r2scan_gap_at_one_k_point_ev": 0.739}, "mean_of_all_stacks": {"electron_barrier_ev": 0.3, "hole_barrier_ev": 3.497, "percent_with_a_gap": 60.0}, "partly_crystallised": false, "strongest_bragg_peak_of_the_cations": 0.199, "mean_atom_of_the_channel_faces": {"bonds_to_insulator_anions": 2.0, "bonds_to_insulator_cations": 0.0, "bonds_along_the_face": 0.0, "share_with_under_four_bonds": 0.0}, "largest_force_left_ev_angstrom": 0.103, "quench_ps": 14.1, "structure_from_learned_potential": {"lattice_angstrom": [[10.88, 0.0, 0.0], [0.0, 10.88, 0.0], [0.0, 0.0, 31.341]], "sites_fractional": [["Si", 0.9908, 0.9666, 0.4342], ["Si", 0.276, 0.2645, 0.4336], ["Si", 0.9739, 0.4758, 0.4365], ["Si", 0.2677, 0.7673, 0.4348], ["Si", 0.4817, 0.971, 0.431], ["Si", 0.7765, 0.2601, 0.4337], ["Si", 0.487, 0.4755, 0.437], ["Si", 0.7745, 0.7677, 0.4312], ["Si", 0.1271, 0.3753, 0.394], ["Si", 0.3793, 0.1225, 0.3901], ["Si", 0.1301, 0.8687, 0.3887], ["Si", 0.377, 0.6196, 0.3939], ["Si", 0.6291, 0.3705, 0.3924], ["Si", 0.8875, 0.1208, 0.3921], ["Si", 0.6282, 0.871, 0.389], ["Si", 0.8774, 0.6196, 0.3903], ["Si", 0.0049, 0.2508, 0.3483], ["Si", 0.2501, 0.0011, 0.3469], ["Si", 0.0011, 0.7458, 0.3467], ["Si", 0.2486, 0.5012, 0.3489], ["Si", 0.5034, 0.2494, 0.3475], ["Si", 0.7526, 0.0032, 0.3479], ["Si", 0.4986, 0.7453, 0.3479], ["Si", 0.7479, 0.4988, 0.3476], ["Si", 0.125, 0.125, 0.3037], ["Si", 0.375, 0.375, 0.3037], ["Si", 0.125, 0.625, 0.3037], ["Si", 0.375, 0.875, 0.3037], ["Si", 0.625, 0.125, 0.3037], ["Si", 0.875, 0.375, 0.3037], ["Si", 0.625, 0.625, 0.3037], ["Si", 0.875, 0.875, 0.3037], ["Si", 0.0, 0.0, 0.2603], ["Si", 0.25, 0.25, 0.2603], ["Si", 0.0, 0.5, 0.2603], ["Si", 0.25, 0.75, 0.2603], ["Si", 0.5, 0.0, 0.2603], ["Si", 0.75, 0.25, 0.2603], ["Si", 0.5, 0.5, 0.2603], ["Si", 0.75, 0.75, 0.2603], ["Si", 0.125, 0.375, 0.217], ["Si", 0.375, 0.125, 0.217], ["Si", 0.125, 0.875, 0.217], ["Si", 0.375, 0.625, 0.217], ["Si", 0.625, 0.375, 0.217], ["Si", 0.875, 0.125, 0.217], ["Si", 0.625, 0.875, 0.217], ["Si", 0.875, 0.625, 0.217], ["Si", 0.0, 0.25, 0.1736], ["Si", 0.25, 0.0, 0.1736], ["Si", 0.0, 0.75, 0.1736], ["Si", 0.25, 0.5, 0.1736], ["Si", 0.5, 0.25, 0.1736], ["Si", 0.75, 0.0, 0.1736], ["Si", 0.5, 0.75, 0.1736], ["Si", 0.75, 0.5, 0.1736], ["Si", 0.125, 0.125, 0.1302], ["Si", 0.375, 0.375, 0.1302], ["Si", 0.125, 0.625, 0.1302], ["Si", 0.375, 0.875, 0.1302], ["Si", 0.625, 0.125, 0.1302], ["Si", 0.875, 0.375, 0.1302], ["Si", 0.625, 0.625, 0.1302], ["Si", 0.875, 0.875, 0.1302], ["Si", 0.0048, 0.9951, 0.0879], ["Si", 0.2549, 0.2523, 0.0847], ["Si", 0.9968, 0.5052, 0.085], ["Si", 0.2465, 0.7549, 0.0848], ["Si", 0.4956, 0.0011, 0.0857], ["Si", 0.752, 0.2519, 0.0875], ["Si", 0.5055, 0.4926, 0.0866], ["Si", 0.7496, 0.7501, 0.0875], ["Si", 0.1262, 0.3821, 0.043], ["Si", 0.3846, 0.1301, 0.0381], ["Si", 0.1192, 0.8801, 0.0377], ["Si", 0.3839, 0.6275, 0.0474], ["Si", 0.6308, 0.3672, 0.0403], ["Si", 0.8814, 0.1247, 0.0482], ["Si", 0.6227, 0.872, 0.0449], ["Si", 0.8745, 0.6379, 0.0404], ["Si", 0.0169, 0.2326, 0.0039], ["Si", 0.2272, 0.0339, 0.9977], ["Si", 0.9556, 0.7948, 0.9921], ["Si", 0.2588, 0.5127, 0.0038], ["Si", 0.5523, 0.2107, 0.9919], ["Si", 0.7534, 0.001, 0.0074], ["Si", 0.5218, 0.7268, 0.0008], ["Si", 0.73, 0.5242, 0.0012], ["O", 0.2963, 0.9327, 0.5303], ["Ti", 0.4065, 0.5654, 0.5961], ["O", 0.1636, 0.1236, 0.7318], ["O", 0.4758, 0.4363, 0.7205], ["Ti", 0.6838, 0.2329, 0.619], ["O", 0.5308, 0.2541, 0.6376], ["O", 0.6366, 0.581, 0.675], ["O", 0.7779, 0.3651, 0.6297], ["O", 0.2391, 0.2098, 0.479], ["O", 0.2829, 0.6309, 0.7166], ["O", 0.8901, 0.3614, 0.7977], ["Ti", 0.9696, 0.7098, 0.609], ["O", 0.1954, 0.621, 0.9741], ["O", 0.828, 0.6259, 0.6356], ["Ti", 0.6579, 0.6861, 0.6293], ["O", 0.3951, 0.0094, 0.8719], ["Ti", 0.7084, 0.5644, 0.9038], ["Ti", 0.4639, 0.9127, 0.5256], ["O", 0.4561, 0.7805, 0.9585], ["O", 0.7719, 0.3975, 0.7187], ["O", 0.3793, 0.5007, 0.6499], ["Hf", 0.2399, 0.5306, 0.8325], ["Hf", 0.3934, 0.3243, 0.672], ["Ti", 0.2283, 0.0979, 0.6065], ["O", 0.9545, 0.2907, 0.5474], ["O", 0.8191, 0.673, 0.8075], ["O", 0.9356, 0.8632, 0.8522], ["O", 0.0695, 0.6692, 0.6515], ["O", 0.7122, 0.215, 0.5638], ["O", 0.0658, 0.7817, 0.5551], ["O", 0.9895, 0.4252, 0.6754], ["O", 0.5007, 0.227, 0.5159], ["O", 0.3472, 0.9746, 0.6166], ["O", 0.9393, 0.9489, 0.7206], ["Ti", 0.0139, 0.2563, 0.83], ["Hf", 0.12, 0.5549, 0.7005], ["O", 0.0444, 0.483, 0.9237], ["O", 0.0013, 0.5311, 0.4845], ["O", 0.7222, 0.1034, 0.7213], ["O", 0.4623, 0.7252, 0.6489], ["O", 0.5183, 0.2716, 0.9468], ["Ti", 0.1315, 0.9169, 0.528], ["O", 0.9972, 0.7335, 0.9466], ["O", 0.9341, 0.1896, 0.7088], ["O", 0.408, 0.9147, 0.7835], ["O", 0.0534, 0.1646, 0.6297], ["Ti", 0.7849, 0.799, 0.8431], ["O", 0.5399, 0.5266, 0.4813], ["O", 0.1215, 0.1369, 0.9856], ["O", 0.2784, 0.5396, 0.8935], ["Hf", 0.4173, 0.4055, 0.9174], ["O", 0.7252, 0.7115, 0.4748], ["O", 0.4694, 0.9791, 0.6953], ["Ti", 0.4979, 0.911, 0.8329], ["Hf", 0.3462, 0.0426, 0.7391], ["O", 0.5774, 0.6025, 0.5867], ["Hf", 0.1531, 0.6152, 0.5286], ["O", 0.3762, 0.8697, 0.4456], ["O", 0.4845, 0.7088, 0.7402], ["O", 0.3753, 0.1613, 0.7972], ["O", 0.829, 0.4899, 0.873], ["O", 0.2807, 0.6454, 0.5721], ["O", 0.1975, 0.7915, 0.8949], ["Ti", 0.7608, 0.9044, 0.5848], ["O", 0.6339, 0.2786, 0.7875], ["O", 0.1995, 0.7311, 0.4793], ["O", 0.1454, 0.1495, 0.8421], ["Hf", 0.4672, 0.322, 0.7727], ["O", 0.3424, 0.4269, 0.9738], ["O", 0.8765, 0.8725, 0.4421], ["O", 0.029, 0.573, 0.7545], ["Ti", 0.8208, 0.4701, 0.6704], ["Ti", 0.4689, 0.5994, 0.6979], ["Hf", 0.9406, 0.5353, 0.8095], ["Ti", 0.843, 0.0562, 0.6896], ["O", 0.4577, 0.7859, 0.8645], ["O", 0.5358, 0.0044, 0.4787], ["O", 0.7985, 0.099, 0.6307], ["O", 0.5879, 0.9887, 0.5581], ["O", 0.6567, 0.0995, 0.9833], ["O", 0.7663, 0.4911, 0.5327], ["O", 0.0597, 0.6297, 0.8508], ["Ti", 0.4697, 0.898, 0.6474], ["O", 0.0938, 0.0361, 0.5678], ["O", 0.9335, 0.2888, 0.966], ["O", 0.9366, 0.1375, 0.7909], ["O", 0.2648, 0.1936, 0.656], ["O", 0.624, 0.6234, 0.9833], ["O", 0.4153, 0.4287, 0.5675], ["Ti", 0.0357, 0.0329, 0.7581], ["O", 0.3831, 0.3685, 0.4497], ["O", 0.2827, 0.9836, 0.9533], ["O", 0.5026, 0.7595, 0.5243], ["O", 0.6635, 0.9101, 0.8272], ["Hf", 0.1039, 0.8085, 0.8393], ["O", 0.9003, 0.8635, 0.6182], ["Ti", 0.9205, 0.4498, 0.5331], ["O", 0.2601, 0.8824, 0.7217], ["Hf", 0.7906, 0.2541, 0.7575], ["O", 0.8738, 0.3673, 0.4503], ["O", 0.2433, 0.7052, 0.8042], ["O", 0.2822, 0.2031, 0.5702], ["Hf", 0.6423, 0.6282, 0.5222], ["O", 0.0603, 0.9819, 0.4795], ["O", 0.7446, 0.751, 0.5662], ["Hf", 0.0973, 0.2518, 0.6842], ["Ti", 0.3076, 0.1499, 0.8503], ["O", 0.9393, 0.2665, 0.8798], ["O", 0.7806, 0.4817, 0.953], ["O", 0.7241, 0.1847, 0.4738], ["Hf", 0.9343, 0.1371, 0.5789], ["O", 0.2124, 0.3892, 0.7004], ["O", 0.7266, 0.7246, 0.8915], ["O", 0.1182, 0.932, 0.7928], ["O", 0.001, 0.5598, 0.5684], ["Hf", 0.3581, 0.8616, 0.9144], ["Ti", 0.6273, 0.1343, 0.5189], ["Ti", 0.1195, 0.6323, 0.9236], ["O", 0.3431, 0.2849, 0.8783], ["O", 0.2179, 0.4541, 0.5148], ["Hf", 0.3341, 0.3164, 0.5236], ["O", 0.6431, 0.8666, 0.6331], ["Ti", 0.9135, 0.3886, 0.9194], ["Ti", 0.3254, 0.763, 0.7534], ["O", 0.5587, 0.5019, 0.896], ["O", 0.3783, 0.4465, 0.8067], ["O", 0.8405, 0.0066, 0.5479], ["O", 0.1038, 0.4059, 0.824], ["O", 0.4202, 0.211, 0.7224], ["O", 0.8501, 0.9033, 0.9824]]}, "structure_after_r2scan": {"lattice_angstrom": [[10.88, 0.0, 0.0], [0.0, 10.88, 0.0], [0.0, 0.0, 31.341]], "sites_fractional": [["Si", 0.9837, 0.9652, 0.4338], ["Si", 0.2688, 0.263, 0.4322], ["Si", 0.9684, 0.4768, 0.4356], ["Si", 0.2656, 0.7692, 0.4354], ["Si", 0.478, 0.9713, 0.4295], ["Si", 0.7721, 0.2623, 0.4342], ["Si", 0.479, 0.4737, 0.4364], ["Si", 0.7689, 0.767, 0.4308], ["Si", 0.1221, 0.3759, 0.3936], ["Si", 0.3752, 0.1228, 0.3896], ["Si", 0.1274, 0.8701, 0.3894], ["Si", 0.374, 0.6211, 0.3942], ["Si", 0.6254, 0.3715, 0.393], ["Si", 0.8832, 0.122, 0.393], ["Si", 0.625, 0.8708, 0.3885], ["Si", 0.8731, 0.6204, 0.3901], ["Si", 0.0018, 0.2493, 0.3481], ["Si", 0.2481, 0.9997, 0.3465], ["Si", 0.0005, 0.7454, 0.3468], ["Si", 0.2471, 0.5012, 0.3487], ["Si", 0.5024, 0.2489, 0.3473], ["Si", 0.7513, 0.0031, 0.3478], ["Si", 0.4969, 0.7445, 0.3475], ["Si", 0.7458, 0.4977, 0.3473], ["Si", 0.125, 0.125, 0.3037], ["Si", 0.375, 0.375, 0.3037], ["Si", 0.125, 0.625, 0.3037], ["Si", 0.375, 0.875, 0.3037], ["Si", 0.625, 0.125, 0.3037], ["Si", 0.875, 0.375, 0.3037], ["Si", 0.625, 0.625, 0.3037], ["Si", 0.875, 0.875, 0.3037], ["Si", 0.0, 0.0, 0.2603], ["Si", 0.25, 0.25, 0.2603], ["Si", 0.0, 0.5, 0.2603], ["Si", 0.25, 0.75, 0.2603], ["Si", 0.5, 0.0, 0.2603], ["Si", 0.75, 0.25, 0.2603], ["Si", 0.5, 0.5, 0.2603], ["Si", 0.75, 0.75, 0.2603], ["Si", 0.125, 0.375, 0.217], ["Si", 0.375, 0.125, 0.217], ["Si", 0.125, 0.875, 0.217], ["Si", 0.375, 0.625, 0.217], ["Si", 0.625, 0.375, 0.217], ["Si", 0.875, 0.125, 0.217], ["Si", 0.625, 0.875, 0.217], ["Si", 0.875, 0.625, 0.217], ["Si", 0.0, 0.25, 0.1736], ["Si", 0.25, 0.0, 0.1736], ["Si", 0.0, 0.75, 0.1736], ["Si", 0.25, 0.5, 0.1736], ["Si", 0.5, 0.25, 0.1736], ["Si", 0.75, 0.0, 0.1736], ["Si", 0.5, 0.75, 0.1736], ["Si", 0.75, 0.5, 0.1736], ["Si", 0.125, 0.125, 0.1302], ["Si", 0.375, 0.375, 0.1302], ["Si", 0.125, 0.625, 0.1302], ["Si", 0.375, 0.875, 0.1302], ["Si", 0.625, 0.125, 0.1302], ["Si", 0.875, 0.375, 0.1302], ["Si", 0.625, 0.625, 0.1302], ["Si", 0.875, 0.875, 0.1302], ["Si", 0.0033, 0.996, 0.0879], ["Si", 0.2545, 0.2527, 0.0848], ["Si", 0.9959, 0.506, 0.0854], ["Si", 0.2453, 0.7556, 0.085], ["Si", 0.4943, 0.0017, 0.0858], ["Si", 0.7506, 0.2531, 0.0876], ["Si", 0.5037, 0.4939, 0.0866], ["Si", 0.7476, 0.7511, 0.0876], ["Si", 0.1242, 0.3824, 0.0434], ["Si", 0.3824, 0.1296, 0.0379], ["Si", 0.1172, 0.8797, 0.0377], ["Si", 0.3816, 0.6287, 0.0471], ["Si", 0.6279, 0.3677, 0.0401], ["Si", 0.8792, 0.1257, 0.0485], ["Si", 0.6201, 0.8727, 0.0448], ["Si", 0.8721, 0.6379, 0.0406], ["Si", 0.0153, 0.2329, 0.0047], ["Si", 0.2235, 0.0337, 0.9983], ["Si", 0.9512, 0.796, 0.9935], ["Si", 0.2556, 0.5127, 0.0043], ["Si", 0.549, 0.2112, 0.9927], ["Si", 0.7509, 0.0025, 0.008], ["Si", 0.5185, 0.7287, 0.0006], ["Si", 0.7259, 0.5262, 0.002], ["O", 0.2833, 0.9348, 0.532], ["Ti", 0.3915, 0.5607, 0.5949], ["O", 0.1447, 0.1261, 0.7307], ["O", 0.4583, 0.4366, 0.7203], ["Ti", 0.6626, 0.2347, 0.6189], ["O", 0.5094, 0.2479, 0.6385], ["O", 0.6219, 0.5846, 0.6755], ["O", 0.7523, 0.3694, 0.6309], ["O", 0.2292, 0.2075, 0.4776], ["O", 0.2635, 0.6321, 0.7151], ["O", 0.8735, 0.3643, 0.799], ["Ti", 0.9527, 0.7109, 0.6068], ["O", 0.1907, 0.6204, 0.9744], ["O", 0.8088, 0.6294, 0.6347], ["Ti", 0.6399, 0.689, 0.6282], ["O", 0.3854, 0.0068, 0.8716], ["Ti", 0.7005, 0.5668, 0.9052], ["Ti", 0.4484, 0.9111, 0.5207], ["O", 0.4521, 0.7814, 0.9579], ["O", 0.7521, 0.4032, 0.7197], ["O", 0.367, 0.5025, 0.6498], ["Hf", 0.2248, 0.5316, 0.8325], ["Hf", 0.3729, 0.3255, 0.6714], ["Ti", 0.2057, 0.1003, 0.6061], ["O", 0.9384, 0.2937, 0.5478], ["O", 0.8005, 0.6722, 0.808], ["O", 0.9223, 0.8624, 0.8518], ["O", 0.0503, 0.6729, 0.6503], ["O", 0.6956, 0.2163, 0.5644], ["O", 0.0528, 0.782, 0.5547], ["O", 0.9669, 0.4311, 0.6753], ["O", 0.4878, 0.2264, 0.5154], ["O", 0.3208, 0.9766, 0.6193], ["O", 0.9222, 0.9556, 0.7199], ["Ti", 0.9993, 0.2578, 0.8308], ["Hf", 0.0978, 0.5583, 0.6997], ["O", 0.0381, 0.4828, 0.9239], ["O", 0.9938, 0.5369, 0.4832], ["O", 0.7044, 0.1069, 0.7233], ["O", 0.4472, 0.7288, 0.65], ["O", 0.5125, 0.271, 0.9472], ["Ti", 0.1183, 0.9188, 0.5283], ["O", 0.9911, 0.7331, 0.9477], ["O", 0.9127, 0.1987, 0.7091], ["O", 0.3908, 0.9138, 0.7827], ["O", 0.0297, 0.1682, 0.6294], ["Ti", 0.7709, 0.7987, 0.8437], ["O", 0.5263, 0.5234, 0.482], ["O", 0.1192, 0.1378, 0.9857], ["O", 0.27, 0.5386, 0.8926], ["Hf", 0.4117, 0.4028, 0.9175], ["O", 0.7137, 0.71, 0.4739], ["O", 0.4528, 0.9799, 0.6952], ["Ti", 0.4835, 0.9086, 0.8317], ["Hf", 0.3273, 0.0419, 0.7387], ["O", 0.5616, 0.6025, 0.5864], ["Hf", 0.1394, 0.615, 0.5271], ["O", 0.3739, 0.872, 0.4492], ["O", 0.4658, 0.7068, 0.7406], ["O", 0.3606, 0.1595, 0.7973], ["O", 0.8204, 0.4922, 0.8744], ["O", 0.2653, 0.6414, 0.5721], ["O", 0.1875, 0.793, 0.8947], ["Ti", 0.7405, 0.9053, 0.5832], ["O", 0.6155, 0.281, 0.7874], ["O", 0.1954, 0.7299, 0.4794], ["O", 0.1326, 0.152, 0.8428], ["Hf", 0.4488, 0.3208, 0.7719], ["O", 0.3371, 0.4277, 0.9731], ["O", 0.871, 0.8703, 0.4435], ["O", 0.0119, 0.5751, 0.755], ["Ti", 0.7964, 0.4766, 0.6706], ["Ti", 0.4541, 0.5993, 0.6973], ["Hf", 0.9248, 0.5377, 0.8104], ["Ti", 0.8236, 0.0642, 0.6903], ["O", 0.4441, 0.783, 0.8628], ["O", 0.5348, 0.0074, 0.4766], ["O", 0.7787, 0.1039, 0.6315], ["O", 0.5655, 0.9877, 0.5558], ["O", 0.6541, 0.1006, 0.9837], ["O", 0.7528, 0.4929, 0.5326], ["O", 0.0469, 0.6318, 0.8504], ["Ti", 0.4493, 0.9007, 0.6468], ["O", 0.0727, 0.0368, 0.568], ["O", 0.9316, 0.2907, 0.9669], ["O", 0.9227, 0.1412, 0.7909], ["O", 0.2417, 0.2012, 0.6544], ["O", 0.6209, 0.6252, 0.983], ["O", 0.4004, 0.4209, 0.5685], ["Ti", 0.0195, 0.0361, 0.758], ["O", 0.3737, 0.3678, 0.4494], ["O", 0.2769, 0.9823, 0.9533], ["O", 0.4873, 0.7579, 0.5239], ["O", 0.6495, 0.909, 0.827], ["Hf", 0.0915, 0.8103, 0.8397], ["O", 0.8811, 0.8647, 0.6154], ["Ti", 0.9065, 0.4512, 0.5303], ["O", 0.242, 0.8836, 0.721], ["Hf", 0.774, 0.2609, 0.7582], ["O", 0.8689, 0.3698, 0.4523], ["O", 0.2279, 0.7061, 0.8036], ["O", 0.2633, 0.2014, 0.569], ["Hf", 0.6283, 0.6287, 0.5207], ["O", 0.0514, 0.9833, 0.4798], ["O", 0.7275, 0.7512, 0.5651], ["Hf", 0.0757, 0.2571, 0.6831], ["Ti", 0.2954, 0.1477, 0.8506], ["O", 0.9253, 0.266, 0.8804], ["O", 0.7768, 0.4833, 0.9537], ["O", 0.7167, 0.1909, 0.4751], ["Hf", 0.9128, 0.14, 0.5779], ["O", 0.1917, 0.3946, 0.6988], ["O", 0.716, 0.7275, 0.8929], ["O", 0.1028, 0.9346, 0.7926], ["O", 0.984, 0.561, 0.5668], ["Hf", 0.3497, 0.8606, 0.9145], ["Ti", 0.6147, 0.1338, 0.5177], ["Ti", 0.1125, 0.6333, 0.9245], ["O", 0.3369, 0.2807, 0.8784], ["O", 0.2055, 0.4528, 0.5155], ["Hf", 0.3198, 0.313, 0.5222], ["O", 0.6234, 0.8682, 0.631], ["Ti", 0.9061, 0.3891, 0.9207], ["Ti", 0.3064, 0.761, 0.752], ["O", 0.5522, 0.5017, 0.8966], ["O", 0.3583, 0.4439, 0.8056], ["O", 0.8161, 0.0119, 0.5466], ["O", 0.0876, 0.4073, 0.8249], ["O", 0.3958, 0.2124, 0.7219], ["O", 0.847, 0.9047, 0.9828]]}, "definitions": "The barrier for holes is the channel's valence edge less the insulator's, and that for electrons is the insulator's conduction edge less the channel's. By our own rule, the glass's valence edge passes over one filled level for every 20 anions, which in oxides usually puts it 0.2 to 0.7 eV under the highest, and with nitrogen can put it further. Its conduction edge passes over up to as many empty levels that are spread over fewer than ten atoms.", "run_times": ["r²SCAN and HSE06 on the channel's crystal in our DFT code (8 atoms): 26 s on 16 vCPUs (Intel Xeon).", "melt, quench and vibrations of the glass with PET-MAD, 6 runs (105 atoms): 894 to 1,101 s each on 4 vCPUs (Intel Xeon).", "r²SCAN relaxation of the glass in our DFT code, 6 runs (105 atoms): 194 to 494 s each on 16 vCPUs (AMD EPYC).", "levels of the glass in our DFT code, once with HSE06 and twice with dielectric-dependent PBE0, 6 runs (105 atoms): 345 to 821 s each on 16 vCPUs (AMD EPYC, Intel Xeon).", "melt and quench of the insulator on the channel with PET-MAD, 10 runs (218 atoms): 534 to 1,273 s each on 16 vCPUs (AMD EPYC, Intel Xeon).", "r²SCAN relaxation of the stack in our DFT code, 10 runs (218 atoms): 146 to 523 s each on 16 vCPUs (AMD EPYC, Intel Xeon)."]}